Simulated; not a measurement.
{"formula": "LaTaO4", "space_group": "Cmc2_1", "property": "vacancy", "of": {"defect": "La vacancy", "charge": 0}, "method": {"name": "r²SCAN supercell, relaxed in a fixed cell", "program": "dft", "known_error": "In 25 pure metals the vacancy's energy was 0.3 eV from the measured one on average and up to 1.1 eV off, and five vacancies other than O's in compounds with a gap were 0.2 to 1.1 eV too low; no alloy or metallic compound was checked, and of magnetic compounds only two oxides, whose O vacancies were 0.3 and 0.9 eV too high."}, "notes": ["Only the neutral defect was calculated, though in a crystal with a gap a charged one may cost less.", "The values leave out spin–orbit coupling.", "The remaining notes are on the crystal's structure and ground state.", "In a wide-gap oxide of Ti, V, Nb, Ta, Mo or W, the gap in r²SCAN is typically 0 to 15% below the measured edge of absorption, by our tests."], "structure": {"cell": {"a": 3.952, "b": 14.707, "c": 5.649}, "sites": [["La", "4a", 0, 0.1712, 0], ["Ta", "4a", 0, 0.4148, 0.0473], ["O", "4a", 0, 0.0865, 0.5801], ["O", "4a", 0, 0.301, 0.2536], ["O", "4a", 0, 0.3367, 0.7804], ["O", "4a", 0, 0.4692, 0.3901]], "relaxed_in": "r²SCAN", "starting_structure": "a measured one from the Crystallography Open Database"}, "values": {"formation_energy_with_its_atom_put_in_its_element_eV": null, "element_as": null, "change_of_net_moment_muB": null}, "ground_state": {"method": "r²SCAN", "program": "dft", "energy_above_hull_meV_per_atom": 0, "magnetic_order": "none"}, "notes_on_the_results": {"notes": ["Its energy isn't settled. One La lies 6.9 Å away, about as far as the supercell reaches, yet its bond to one O, which is 5.3 Å from the defect, goes from 2.68 to 3.01 Å. So the distortion may be that of the defect and its copies together, and a lone one's may differ. In a supercell of 72 atoms that repeats every 11.0 Å, the calculation gave 13.44 eV for the vacancy, against double hcp La (space group P6_3/mmc). The cell's net moment changed by 1.00 μB. A lone vacancy's energy in this crystal may be very different, so nothing here counts as a value. A learned potential (PET-OMat) gave DFT its first guess. Four further starting structures for DFT had a new bond between two of the vacancy's anions. Those gave no clearly lower form."]}, "run_times": {"this_property": ["The learned potential PET-OMat, relaxations of a supercell with a vacancy (71 atoms, 1 defect position): 87 s on 16 vCPUs (AMD EPYC).", "r²SCAN relaxation in a fixed cell, 13 runs (8 k-points): from 48 s (72 atoms, 7 steps) to 3.6 min (71 atoms, spin-polarised, 16 steps) on 16 vCPUs, summing to 19 min.", "r²SCAN single point, 15 runs (71 atoms, spin-polarised): from 34 s (8 k-points) to 70 s (16 k-points) on 16 vCPUs, summing to 12 min.", "r²SCAN single point, 2 runs (12 atoms): 10 s (48 k-points) and 19 s (96 k-points) on 4 vCPUs (AMD EPYC).", "Together these used 8.8 vCPU-hours.", "Its runs, timed or not, include those on the perfect crystal, but not any shared ones behind its element's energy."]}}